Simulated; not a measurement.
{"formula": "Sr3Au2Sb2", "space_group": "C2/m", "property": "Mössbauer parameters", "of": {"nucleus": "197Au"}, "method": {"name": "r²SCAN+rVV10", "program": "dft", "known_error": "Those of linear gold(I) were 11 to 38% too small, and those of square-planar gold(III) up to 1.9 mm/s off, most of all where the measured one is near zero."}, "notes": ["Spin–orbit coupling is left out, which can move the gradients at and beside Au and Sb. In our tests it moved some heavy elements' by next to nothing, and Bi's in Bi₂Se₃ by over half.", "The line was fitted to shifts from −1.47 to +2.45 mm/s, so one outside that range may be further off."], "structure": {"cell": {"a": 11.668, "b": 4.718, "c": 8.064, "beta": 109.56}, "sites": [["Sr", "2a", 0, 0, 0], ["Sr", "4i", 0.1677, 0, 0.6499], ["Au", "4i", 0.3134, 0, 0.0613], ["Sb", "4i", 0.4551, 0, 0.6684]], "relaxed_in": "r²SCAN+rVV10", "starting_structure": "a calculated one from the Alexandria database"}, "values": {"sites": {"Au": {"isomer_shift_mm_per_s": null, "quadrupole_splitting_mm_per_s": 4.06, "Vzz_1e21_V_per_m2": 38.0, "asymmetry": 0.22, "Vzz_axis": "at 88° to its shortest bond (to Au)"}}}, "ground_state": {"method": "r²SCAN+rVV10", "program": "dft", "energy_above_hull_meV_per_atom": 79, "magnetic_order": "none"}, "notes_on_the_results": {"notes": ["The parameters are for atoms at rest. Velocities are for the γ ray of 77.3 keV. The splitting has the sign of eQVzz, for the ground level's tabulated quadrupole moment Q of +547 mb (Stone, IAEA, INDC(NDS)-0833, 2021).", "At Au the isomer shift comes out as +4.27 mm/s.", "By Löwdin's projections in the DFT code, Au's d orbitals hold 9.70 electrons, and dxy + dx²−y² − (dxz + dyz)/2 − dz² is 0.00, with z along the axis of Vzz. These counts move charge from anions to cations, so they compare only between sites with like neighbours, and to about 0.03 electron. A positive imbalance makes Vzz more positive, but uneven p orbitals, which aren't counted, often outweigh it.", "The isomer shift is against a source in Pt, from the density at the nucleus by a straight line that is fitted to the measured shifts of 12 sites. It misses those by nearly a fifth of their range, so the shift isn't given as a value."]}, "run_times": {"this_property": ["r²SCAN+rVV10 single point with electric field gradients (7 atoms, 1,944 k-points): 90 s on 16 vCPUs (Intel Xeon).", "r²SCAN+rVV10 single point with electric field gradients on a coarser k-mesh as a check (7 atoms, 972 k-points): 89 s on 4 vCPUs (Intel Xeon).", "r²SCAN+rVV10 single point (7 atoms, 480 k-points): 16 s on 16 vCPUs (AMD EPYC).", "Together these used 34 vCPU-minutes."]}}